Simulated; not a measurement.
{"formula": "MnFeSb", "space_group": "Pnma", "property": "Bader charges", "method": {"name": "r²SCAN, with Bader's analysis of the density", "program": "our DFT code", "known_error": "In our tests on over 100 crystals, our DFT code's and VASP's mean charges of an element differed by 0.01 e in the median, and by about 0.3 e at most, in perchlorates, where our DFT code's match a calculation with all the electrons."}, "notes": ["Sites are numbered by element in the order of the structure's list, and are given only where an element's atoms differ by 0.05 e or more.", "A range is over the atoms of one site, which the magnetic order or its distortion makes unlike.", "A Bader charge is not an oxidation state: in a salt it's usually smaller, and in an alloy it also counts how the atoms share the space.", "Our own script averages the atoms' charges, and gives any maximum of the density on a bond between two like atoms of a non-metal or metalloid to those atoms.", "Electrons between the atoms, as in an electride, count as an atom's unless the density has a maximum there.", "The values leave out spin–orbit coupling.", "The remaining notes are on the crystal's structure and ground state.", "r²SCAN puts the magnetic metals Cr, Fe and Co too low in energy beside many of their compounds, so one that has been made can seem unstable, most of all where that element is among its competing phases.", "A non-collinear magnetic order, of which none was calculated, may be lower.", "r²SCAN can give a metal moments that are too large, or that the real one lacks, and can choose the wrong order.", "r²SCAN's large moments on Mn made several metals' volumes over 5% too large in our tests."], "caution": "The crystal's structure or ground state is in some doubt; see the notes after the results.", "structure": {"cell": {"a": 8.297, "b": 3.904, "c": 6.585}, "sites": [["Mn", "4c", 0.1057, 0.25, 0.1873], ["Fe", "4c", 0.4094, 0.25, 0.0026], ["Sb", "4c", 0.1475, 0.25, 0.7719]], "relaxed_in": "r²SCAN", "starting_structure": "a calculated one from the Alexandria database"}, "values": {"mean_charges_e": {"Mn": 0.66, "Fe": 0.01, "Sb": -0.68}, "charges_of_unlike_sites_e": {"Fe": {"from": -0.01, "to": 0.04}, "Sb": {"from": -0.71, "to": -0.65}}, "mean_basin_volumes_Å3": {"Mn": 13.8, "Fe": 13.1, "Sb": 26.4}}, "ground_state": {"method": "r²SCAN", "program": "our DFT code", "energy_above_hull_meV_per_atom": 119, "magnetic_order": "ferrimagnetic"}, "notes_on_the_results": {"notes": ["The remaining notes are on the crystal's structure and ground state.", "In its magnetic order, a distortion shifts atoms by up to 0.03 Å, which is averaged out in the structure that is given."]}, "run_times": {"this_property": ["Our DFT code, r²SCAN single point with Bader charges (12 atoms, 420 k-points, spin-polarised): 85 s on 16 vCPUs (Intel Xeon)."]}}